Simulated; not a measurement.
{"formula": "Rb4PaNp3O12", "space_group": "C2/m", "property": "refractive index and optical absorption", "method": {"name": "r²SCAN by independent particles, moved to HSE06's gap, without excitons, local fields, phonons or spin–orbit coupling", "program": "dft", "known_error": "We have no test on magnets, and in our tests on 54 other crystals with direct gaps over 1.2 eV, it missed the refractive index measured below the gap by 3% on average."}, "notes": ["Spin–orbit coupling, which is left out, splits a partly filled f shell, and may change the gap and this spectrum markedly.", "The onsets share the error of HSE06's gap. We have no test on such magnets, and in our tests on four magnetic dioxides of actinides HSE06 missed the measured gap by 0.3 eV on average.", "Coordinates of k are in the reciprocal axes of the conventional cell.", "The remaining notes are on the crystal's structure and ground state.", "The crystal's structure is within 0.1 Å of space group Immm.", "Few compounds of Pa have been made, so a missing competing phase is likelier than usual.", "A partly filled 5f shell has several states in r²SCAN, and a calculation can end in one that is up to 0.1 eV per atom above the lowest, with another gap and another ranking of the magnetic orders. An order of the 5f electrons can distort a crystal far more here than it really does: in our tests it strained a cubic one by 3.5%.", "The ground state's moments on neptunium are the spins alone, without the orbital moments that spin–orbit coupling brings. The real moments on neptunium, and their order, may be quite different, or they may vanish.", "r²SCAN puts the filled 5f levels of neptunium too high and the empty ones too low, so the real gap may be much wider than r²SCAN's, as it was by 1.5 to 2 eV in our tests of three dioxides.", "With spin–orbit coupling a gap in r²SCAN is usually too narrow, so it needn't be nearer the real one than the gap without.", "r²SCAN can choose the wrong magnetic order, or give one to a crystal that really has none."], "caution": "Some of these results are doubtful; see the notes after them.", "structure": {"cell": {"a": 12.24, "b": 8.689, "c": 8.668, "beta": 134.65}, "sites": [["Rb", "4e", 0.25, 0.25, 0], ["Rb", "4f", 0.25, 0.25, 0.5], ["Pa", "2a", 0, 0, 0], ["Np", "2b", 0, 0.5, 0], ["Np", "2c", 0, 0, 0.5], ["Np", "2d", 0, 0.5, 0.5], ["O", "4g", 0, 0.265, 0], ["O", "4h", 0, 0.2661, 0.5], ["O", "4i", 0.0003, 0, 0.747], ["O", "4i", 0.2356, 0, 0.7362], ["O", "4i", 0.2379, 0, 0.235], ["O", "4i", 0.4979, 0, 0.246]], "relaxed_in": "r²SCAN", "starting_structure": "a calculated one from the Alexandria database"}, "values": {"refractive_index_at_long_wavelengths": 2.0, "electronic_permittivity": 4.0, "refractive_index_at_589_nm": 2.05, "refractive_index_at_589_nm_by_polarisation": {"along b": 2.02, "at 3° from c": 2.05, "nearly perpendicular to the bc plane": 2.1}, "birefringence_at_long_wavelengths": 0.041, "birefringence_at_589_nm": 0.073, "abbe_number": 22, "onset_of_direct_absorption_at_1_per_μm_eV": 3.3, "onset_above_band_gap_eV": 0.25, "onset_of_direct_absorption_at_10_per_μm_eV": 3.33, "direct_absorption_at_589_nm_per_μm": 0, "efficiency_of_an_ideal_solar_cell_0.5_μm_thick_by_direct_absorption_percent": 1.9}, "ground_state": {"method": "r²SCAN", "program": "dft", "energy_above_hull_meV_per_atom": 43, "magnetic_order": "ferrimagnetic", "kind_of_order_is_decided_in_this_method": false}, "notes_on_the_results": {"notes": ["Every transition is moved up by 2.32 eV, which makes the least direct gap 3.08 eV, as in HSE06. The band gap in HSE06 is 3.05 eV, and without phonons nothing is absorbed between the two. The calculated cell is nearly 4 copies of a smaller one, whose bands it folds together, so the least direct gap here may be an indirect gap of that smaller cell.", "The transition across r²SCAN's least direct gap, at a point near k = (0.36, 0, −0.36) in this cell's folded zone, is forbidden or nearly so: its Kane energy 2|p|²/m is under 0.01 eV. No transition at that point up to 3.0 eV higher has a mean Kane energy of 1 eV.", "Some polarisation reaches 1 per μm at 3.29 eV, and at 3.49 eV all of them do, a spread of 0.20 eV. The first polarisation lies perpendicular to the bc plane and the last at 7° from c, 84° apart.", "Up to 10 eV, the mean ε₂, smoothed by 0.1 eV, has peaks of 1.4 at 3.4 eV, 0.32 at 4.0 eV and 5.3 at 8.1 eV.", "Sunlight (AM1.5G) offers 1.6 mA/cm² above the band gap of 3.05 eV, of which a film 500 nm thick on a mirror, with no reflection at its front, absorbs 0.8. With only the radiative loss of a perfect absorber with that gap, a film's efficiency would be 1.9%. That is as uncertain as the absorption near the edge.", "The shift exceeds the gap that it corrects, so the strength of the absorption near the edge is uncertain. Where that absorption is strong, the index is uncertain too, even at long wavelengths. In a magnet one shift for all transitions is crude, and those within an ion's own shell, which colour many such crystals, are missing. With Pa and Np, spin–orbit coupling could lower the edge by anything from almost nothing to about 1.2 eV, and no value from this spectrum is corrected for that. If p, d or f levels of Pa and Np form a band edge, spin–orbit coupling mixes them, which can brighten a weak or forbidden transition, though not one that parity forbids, and can shrink the spread between polarisations. r²SCAN misplaces the f levels of Pa and Np, so the transitions from or to them are unreliable.", "The remaining notes are on the crystal's structure and ground state.", "The crystal's relaxation began in space group Im-3m with 20 atoms in the primitive cell, and didn't keep that symmetry.", "The magnetic order is undecided, since most of the net moment is that of Np spins, alone or in chains or layers, on which the other spins' couplings largely cancel, and no order was obtained that differs only in that these alternate.", "Against the structure on which the magnetic orders were first compared, the lowest one's relaxation shifts atoms by up to 0.14 Å."]}, "run_times": {"this_property": ["HSE06 single point with band energies, 2 runs (20 atoms, 3×3×3 k-mesh, bands at 9 k-points, spin-polarised): 16 to 22 min each on 16 vCPUs (Intel Xeon).", "PBEsol+U single point, 3 runs (20 atoms, 2×2×2 k-mesh, spin-polarised): 47 s to 3.3 min each on 4 vCPUs (Intel Xeon), summing to 5.4 min.", "PBEsol+U search for the lowest filling of the orbitals (20 atoms, 2×2×2 k-mesh, spin-polarised, light settings): 5.4 min on 4 vCPUs (Intel Xeon).", "r²SCAN single point with independent-particle optics, 2 runs (20 atoms, 108 k-points, spin-polarised): 2.8 min (1 k-point for the optics, 75 empty bands) and 40 min (115 empty bands, k·p interpolation between the k-points) on 16 vCPUs (Intel Xeon).", "Together these used 22 vCPU-hours."]}}